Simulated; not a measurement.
{"formula": "NaMnAs", "space_group": "P4/nmm", "property": "magnetocrystalline anisotropy and orbital moments", "method": {"name": "r²SCAN with spin–orbit coupling, in the projected form, by second variation", "program": "dft", "known_error": "On insulators with first-row d³ or high-spin d⁵ ions in our tests, it missed the measured anisotropy by up to 0.35 meV per magnetic atom. On eight of those in the DFT code, second variation missed by up to 0.13 meV, which was half of that crystal's measured value, and gave the wrong sign for one with a tiny anisotropy. r²SCAN has no unique form for spins that can tilt. On 60 random magnets with small cells, in the DFT code but with older PAW data and coarser k-meshes, the spin–orbit part in its multicollinear form, which we trust less, differed from the projected form's by a median of 21%, and had the other sign for 6. In the projected form, second variation came within 10% of self-consistent runs for 56 of the 58 of those that had both."}, "notes": ["In the calculated order, spins are opposed in all of the Mn–Mn pairs at 2.95 Å and in none at 4.18 Å. The real crystal's pattern can be another.", "The anisotropy is for 0 K, and includes the dipolar energy. We haven't tested the orbital moments against measurements.", "The remaining notes are on the crystal's structure and ground state.", "r²SCAN can choose the wrong magnetic order, or give one to a crystal that really has none."], "caution": "Some of these results are doubtful; see the notes after them.", "structure": {"origin_choice": 2, "cell": {"a": 4.178, "c": 7.042}, "sites": [["Na", "2c", 0.25, 0.25, 0.3561], ["Mn", "2a", 0.75, 0.25, 0], ["As", "2c", 0.25, 0.25, 0.7877]], "relaxed_in": "r²SCAN", "starting_structure": "a measured one from the Crystallography Open Database"}, "values": {"anisotropy_constant_MJ_per_m3": 0.54, "anisotropy_energy_meV_per_magnetic_atom": 0.21, "easy_axis": "c", "direction_is_clear_of_the_known_error": false, "orbital_moments_μB": {"spins along c": {"Mn": 0.018}, "spins along a": {"Mn": 0.014}}}, "measured": ["The measured direction of the moments is along c, at 4.2 K, by antiferromagnetic resonance, on a single crystal (Dzian et al., arXiv:2603.25878, 2026).", "A measured direction is that of the real order, which may not be the calculated one, and can change with temperature."], "ground_state": {"method": "r²SCAN", "program": "dft", "energy_above_hull_meV_per_atom": 0, "magnetic_order": "antiferromagnetic"}, "notes_on_the_results": {"notes": ["Spin–orbit coupling is added to the collinear state by second variation. In r²SCAN the spin moments within atomic spheres are Mn ±3.96 μB. Without spin–orbit coupling, and on a rough k-mesh, the gap is about 1.0 eV.", "The easy axis comes out as c. Spins at right angles to it, along a, cost 0.207 meV per magnetic atom more, so K = 0.54 MJ/m³. In our tests on insulators semilocal functionals have missed by as much as this K, so which direction is easiest is in some doubt.", "In meV per magnetic atom, the energy along a less that along c is made of +0.136 from spin–orbit coupling in second variation and +0.070 from the dipolar fields between the atoms (without a sample's shape). Half the change in each element's spin–orbit energy is Na +0.000, Mn +0.071, As +0.064. That splits what two elements cause together equally between them, and would add up to the first part if second order were exact.", "Orbital moments are means over a site's atoms, projected on orthogonalised (Löwdin) atomic orbitals, in second variation, and positive where parallel to the atom's spin.", "The dipolar part is summed over the spin density of the run without spin–orbit coupling. It leaves out each atom's field on itself, taking an atom to be all the points that lie nearest to it. With touching spheres as the atoms, it would be +0.072 meV per magnetic atom, in place of +0.070.", "In its projected form, r²SCAN sees the spin density only along the direction that is being tested, so a tilt of the spins away from that direction has no exchange field.", "The finest k-mesh has 1,024 points, with a smearing of 0.05 eV. The directions are compared by their free energies at that smearing. The PAW data and the cutoff, of 528 eV, are the defaults of the DFT code.", "The remaining notes are on the crystal's structure and ground state.", "Without a U, the gap in r²SCAN of a compound with moments on an open d shell can be several times too narrow."]}, "run_times": {"this_property": ["r²SCAN single point (6 atoms, 128 k-points, spin-polarised): 17 s on 4 vCPUs (Intel Xeon).", "NumPy and SciPy, dipolar sum over the spin density: 7 s on 4 vCPUs (Intel Xeon).", "r²SCAN single point with force-theorem magnetic anisotropy, continued from the converged state, 2 runs (6 atoms, 128 k-points, spin-polarised): 1.7 min and 2.1 min (1,024-point k-mesh for the non-self-consistent bands) on 4 vCPUs (Intel Xeon).", "Together these used 17 vCPU-minutes."]}}